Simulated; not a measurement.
{"formula": "LaPdBi", "space_group": "F-43m", "property": "point defect", "of": {"defect": "Sn on Bi's site"}, "method": {"name": "HSE06 supercell at one k-point, with the atoms held where r²SCAN+rVV10 left them after a search in PBEsol, and corrected for its size", "program": "VASP 6.6.1, with our DFT code for the band gap and the permittivities, and pydefect 0.10.1 for the correction"}, "notes": ["Charges from +1 to −1 were calculated, in a supercell of 48 atoms whose images lie 11.9 Å apart. There, at one mean-value k-point, away from Γ, VASP relaxed eight defect structures with PBEsol, and then, with r²SCAN+rVV10, the best at each charge that the defect held. A relaxation stops, often at its first step in the second functional, once it is predicted to gain under 4 meV more in the first or 8 meV in the second, and that gain is counted. One that runs out of steps may have up to 50 meV left. The size correction (after Kumagai and Oba) uses a static permittivity of 21.", "Only the nearest neighbours are listed, so longer bonds may be left out.", "A shallow level's depth isn't the hybrid's own, since the model takes its mass and permittivity from the study in r²SCAN.", "The remaining notes are on the crystal's structure and ground state.", "The ground state's two gaps alone don't show whether spin–orbit coupling has inverted the bands.", "Without spin–orbit coupling, the gap in r²SCAN+rVV10 of a compound of Pb, Bi or Po can be far wider than the real one, as it is in PbTe and Bi₂Te₃.", "With spin–orbit coupling a gap in r²SCAN+rVV10 is usually too narrow, unless the bands are inverted, so it needn't be nearer the real one than the gap without."], "caution": "Some of these results are doubtful; see the notes after them.", "structure": {"cell": {"a": 6.888}, "sites": [["La", "4a", 0, 0, 0], ["Pd", "4c", 0.25, 0.25, 0.25], ["Bi", "4b", 0.5, 0.5, 0.5]], "relaxed_in": "r²SCAN+rVV10", "starting_structure": "a calculated one from the Materials Project"}, "values": {"host_band_gap_eV": 0.48, "stable_charges": [0, -1], "transition_levels": [{"charges": "0/-1", "above_valence_band_eV": 0.0, "below_conduction_band_eV": 0.48, "kind": "shallow acceptor"}]}, "ground_state": {"method": "r²SCAN+rVV10", "program": "our DFT code", "energy_above_hull_meV_per_atom": 0, "magnetic_order": "none"}, "notes_on_the_results": {"notes": ["VASP then ran HSE06 on two of the defect's structures and on the perfect cell, with the atoms held. Those are the states that were stable in r²SCAN or might become so, and the hybrid hasn't tested any other charge. The valence-band top is the perfect cell's highest level, moved by r²SCAN's step from its k-point to the true top, and the gap of 0.5 eV is HSE06's by our DFT code. These values leave out spin–orbit coupling, which narrows the ground state's gap by 0.19 eV.", "As the Fermi level rises through the gap, the defect's charge goes from 0 to −1. (0/−1) is shallow: no deeper state of its hole was found, and a hydrogen-like model with a calculated band mass of 0.29 free-electron masses binds it by under 0.01 eV. No positive state was found to be stable in the gap.", "Counting from the valence-band top, the study from r²SCAN+rVV10's energies, in the same gap, has (0/−1) shallow, under 0.01 eV from the valence-band top by a hydrogen-like model.", "At a charge of −1, it has 4 Pd at 2.90 Å and 6 La at 3.42 Å, where Bi had 4 Pd at 2.98 Å and 6 La at 3.44 Å.", "In HSE06 some of the charge is in a band at a charge of 0, so that state is left out.", "Much of the conduction-band bottom lies on La, whose 4f levels r²SCAN+rVV10 misplaces, so the defect's levels are less sure than usual. This method can miss carriers that trap themselves on low-spin Co in its oxides, so it may miss one on Pd here, and a shallow level may in truth be deep.", "These further numbers aren't settled. A state at a charge of 0 isn't counted, since some of the charge is in a band. If it is counted, then by HSE06's own states, at 0 and −1, (0/−1) lies 0.21 eV inside the valence band. The energy of so spread a hole depends on the cell. At its one k-point, the perfect crystal's highest filled level lies 0.48 eV below the valence-band top, and the hole gains up to 0.10 eV by exchange with itself."], "on_the_method": {"known_error": "Only two deep acceptors' levels were checked, which were 0.06 and 0.13 eV deeper than measured."}}, "run_times": {"this_property": ["Our DFT code, r²SCAN single point, 2 runs (3 atoms): 5 s (5×5×5 k-mesh) and 5 s (8×8×8 k-mesh) on 4 vCPUs (AMD EPYC).", "Our DFT code, r²SCAN single point with band energies, 2 runs (3 atoms, 7×7×7 k-mesh): 4 s (bands at 8 k-points) and 7 s (bands at 69 k-points) on 4 vCPUs (AMD EPYC).", "Our DFT code, HSE06 single point with band energies (3 atoms, 6×6×6 k-mesh, bands at 1 k-point): 10 s on 16 vCPUs (AMD EPYC).", "Our DFT code, r²SCAN single point with band energies (3 atoms, 6×6×6 k-mesh, bands at 4 k-points): 3 s on 4 vCPUs (Intel Xeon).", "Our DFT code, r²SCAN DFPT Γ-point phonons, permittivity and Born charges with their ground state (3 atoms, 8×8×8 k-mesh, 12×12×12 k-mesh for the density and further k-points of its own for the field's response): 52 s on 4 vCPUs (Intel Xeon).", "pydefect, finite-size charge corrections, 8 runs: 2 to 3 s each on 4 vCPUs (AMD EPYC), summing to 22 s.", "Its runs, timed or not, include those on the perfect crystal, and the semilocal search for the defect's structures."]}}